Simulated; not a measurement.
{"property": "capture of carriers at a defect's level", "host": "α-Al₂O₃", "formula": "Al2O3", "space_group": "R-3c", "defect": "Y on a site of Al next to an interstitial O", "symbol": "Y_Al–O_i", "level": "(+2/+1)", "method": "Every value is calculated by DFT, and not measured, in our plane-wave PAW DFT code. Each is under its method's name: the screened hybrid HSE06; DD-r²SCAN, which is r²SCAN with a share of 1/ε∞ = 0.322 of unscreened exact exchange; the middle-range hybrid HISS; or plain r²SCAN, whose gap is too narrow. The cell has 190 sites, on r²SCAN's lattice, with one mean-value k-point and smooth cutoffs centred on 510 eV (HSE06 and HISS) and 540 eV (DD-r²SCAN and r²SCAN). Each charge's start came from a search of many sites, shapes and spins in r²SCAN and HSE06, on an earlier build. HSE06 relaxed those starts. To find two states that a downhill path joins, one charge's structure is then given the other charge and relaxed. Each method relaxed both states at those spins, and followed each along the line through the minima, with closed shells kept unpolarised. Lower electronic states were searched for at both minima's structures, and not at the other points. The points take a looser SCF tolerance than the default, which moved a test's energy by under 0.2 meV. Where the carrier leaves its orbital on the defect, the difference of the two curves is extended as a straight line. Levels have Kumagai and Oba's correction (Phys. Rev. B 89, 195205), and count from that method's own band edges. The ions beyond the cell are added, as a second vibration that a point charge displaces, to the relaxation energies, Huang–Rhys factors, light, barriers and cross-sections. Cross-sections follow Alkauskas, Yan and Van de Walle (Phys. Rev. B 90, 075202), on each method's anharmonic curves. All take HSE06's electron–phonon coupling with the bands within 26 meV of the edge, uncorrected for the cell's charge, and a point charge's Sommerfeld factor at HSE06's harmonic mean mass. That analysis is by our own code. There is no spin–orbit coupling, dispersion term, vibrational entropy or narrowing of the gap by vibrations.", "lab_check": {"result": "This kind missed most of the marks that were set before it was compared with measurements. Only its levels passed. The figures are HSE06's, mostly for Si, Ge and GaN, and no gate oxide or silicon nitride was checked.", "levels": "Passed in HSE06 and DD-r²SCAN, and missed in the other two. 55 of 57 were found, and missed by 0.13 eV on average (10% of the gap), and by up to 0.67. DD-r²SCAN's missed by 0.13, HISS's by 0.18 and r²SCAN's by 0.28. Differences within a host missed by 0.14 eV, which is 90% of their mean size, though those over 0.2 eV had the right sign in 93% of pairs. The only three in oxides (Ga₂O₃ and ZnO) were all about 0.4 eV too shallow (34 to 71% of their depth). HSE06's gaps of GaN and AlN are 8% too narrow, and the other hybrids' 5 to 16% too wide. Oxides' gaps may be further off.", "relaxation_energies": "Missed. 20 were too large by 0.17 eV on average (53% of the measured mean), as an offset and not a factor, and the other hybrids' were larger still. In GaN about 0.07 eV of that comes from how the measured ones are defined. Changes within a host were good to 28%, and those over 0.1 eV had the right sign in 96% of pairs. Ten phonon energies were 37% too low, largely as they leave out the ions beyond the cell.", "light": "Missed. All 16 energies were too low, by 0.45 eV on average (17%; DD-r²SCAN's missed by 12% and HISS's by 11%) and by up to 1.3 in ZnO, though changes over 0.2 eV within a host all had the right sign. Ten widths in GaN were within 11% on average, but their order was unreliable.", "cross_sections": "Missed badly. 30 of 44 got a value. The 16 that release under three times their relaxation energy were off by a median factor of 10, and by up to 10⁵. The other 14 were off by a median factor of about 6,000, and by up to 10¹⁰ or more, nearly all too low, as were all 7 at attractive centres.", "barriers": "Missed. The cross-sections' own had a value for only 11, which missed by 0.02 eV on average, or as much as their size. Of the 16 classical barriers on the curves, 8 were under 0.1 eV, and the rest were 0.12 to 2.3 eV. So a high barrier or a small cross-section here doesn't show that the real capture is slow."}, "known_error": "A random sample, of 69 levels of 25 defects, was repeated in HSE06 in a cell about twice as large, at one k-point. In gaps over 2 eV the levels moved by 0.3% of the gap on average, the relaxation energies by 1.5% of their mean and the barriers by 5% of theirs. In narrower gaps those were 1.3%, 7% and 27%, the last mostly in a few cases. Cross-sections typically moved under twofold, but at worst by over 10⁵ (in Ge). By the later, fuller set of those repeats, about one in nine distances between the minima, and one in seven Huang–Rhys factors, moved by 10% or more. Searching 26 crossings in all coordinates changed their barriers by about 20% of their mean, and lowered 5 by over 0.1 eV. In a small cell, VASP's HSE06 repeated 172 sums of the two relaxation energies to 0.3% of their mean in the wider gaps, and to 0.5% in the narrower. In one more it ended in another electronic state, and was 55% higher. A barrier that rests on an extended curve is rough. Searching 61 defects again, with three times the random moves, found a lower state at 7 of their 183 stable charges (4%).", "definitions": "Q is the mass-weighted distance along the straight line from the higher charge's minimum (x = 0) to the lower's (x = 1). A charge's relaxation energy is its energy at the other's structure above its own minimum. Its phonon energy is from the cell's curvature along Q about that minimum, and its Huang–Rhys factor counts the phonons in its relaxation. A barrier on the curves is the least classical energy at which the two states meet, with the carrier at its band's edge. Tunnelling or a crossing off the line can make a real activation energy far lower, and a repulsive centre's field adds to it. Marcus's is (released − λ)²/4λ, for the mean relaxation energy λ, where the two are within twofold. A capture is inverted if it releases more than the final charge's relaxation energy. Light's energies are vertical ones, between the level and that band's edge. They're given where they lie in the gap and both charges keep the carrier on the defect, and don't show that it glows. A width is at half height, for a Gaussian. It takes one vibration along the line for all those in the cell, and so is narrower than they would give wherever soft and stiff ones both take part. A cross-section is for direct capture by many phonons alone, into one final structure, and is the coefficient over √(3kT/m), with the density-of-states mass. It leaves out capture through excited or hydrogen-like states, other vibrations, Auger capture and light, so a real one can be far larger. The carrier is taken to be in its band, though many oxides trap holes by themselves. A host's atom between the sites, with an empty site beside it, has sometimes just swung aside by about 1 Å, with its bonds whole. A small v is a vacancy.", "notes_with_values_in_HSE06_unless_they_name_another_method": ["Some of these results are doubtful; see the notes after them."], "band_gap_eV": {"HSE06": 8.11, "DD-r²SCAN": 10.15, "HISS": 9.45, "r²SCAN": 7.15}, "level_above_valence_band_eV": {"HSE06": 0.12, "DD-r²SCAN": 1.14, "HISS": 0.59, "r²SCAN": -0.42}, "distance_between_the_minima_u½Å": {"HSE06": 2.08, "DD-r²SCAN": 2.23, "HISS": 2.23, "r²SCAN": 1.6}, "longest_move_of_an_atom_Å": {"HSE06": 0.2, "DD-r²SCAN": 0.22, "HISS": 0.22, "r²SCAN": 0.16}, "part_of_each_relaxation_energy_from_ions_beyond_the_cell_eV": 0.39, "states": [{"charge": 2, "net_spin_μB": 2, "structure_in_HSE06": "One Y lies 0.43 Å from a 6-fold site of Al, with 10 O at 2.03 to 2.99 Å. One O lies 0.87 Å from a 4-fold site of O, with 1 O at 1.31 Å, 1 Al at 1.80 Å and 1 Y at 2.40 Å. Those two atoms are 2.40 Å apart. Of the host's other atoms, these have drawn apart: Al–O from 1.86 to 2.50 Å.", "relaxation_is_a_rough_one_from_an_extended_curve_in": "HSE06, DD-r²SCAN, HISS and r²SCAN", "relaxation_energy_eV": {"HSE06": 1.35, "DD-r²SCAN": 1.7, "HISS": 1.65, "r²SCAN": 0.73}, "phonon_energy_meV": {"HSE06": 44, "DD-r²SCAN": 49, "HISS": 49, "r²SCAN": 30}, "Huang_Rhys_factor": {"HSE06": 25.0, "DD-r²SCAN": 30.0, "HISS": 29.0, "r²SCAN": 15.0}}, {"charge": 1, "net_spin_μB": 1, "structure_in_HSE06": "One Y lies 0.40 Å from a 6-fold site of Al, with 10 O at 2.02 to 3.05 Å. One O lies 0.86 Å from a 4-fold site of O, with 1 O at 1.31 Å, 1 Al at 1.79 Å and 1 Y at 2.45 Å. Those two atoms are 2.45 Å apart. Of the host's other atoms, these have drawn apart: Al–O from 1.86 to 2.52 Å.", "relaxation_energy_eV": {"HSE06": 1.62, "DD-r²SCAN": 1.91, "HISS": 1.91, "r²SCAN": 1.02}, "phonon_energy_meV": {"HSE06": 53, "DD-r²SCAN": 55, "HISS": 54, "r²SCAN": 52}, "Huang_Rhys_factor": {"HSE06": 27.0, "DD-r²SCAN": 31.0, "HISS": 31.0, "r²SCAN": 16.0}}], "electron_capture": {"reaction": "Y_Al–O_i(+2) + e⁻ → Y_Al–O_i(+1)", "centre": "attractive", "energy_released_eV": {"HSE06": 7.99, "DD-r²SCAN": 9.01, "HISS": 8.85, "r²SCAN": 7.57}, "barrier_rests_on_an_extended_curve_in": "HSE06, DD-r²SCAN, HISS and r²SCAN", "barrier_on_the_curves_eV": {"HSE06": "over 2.5", "DD-r²SCAN": "over 2.5", "HISS": "over 2.5", "r²SCAN": "over 2.5"}, "Marcus's_barrier_eV": {"HSE06": "over 2.5", "DD-r²SCAN": "over 2.5", "HISS": "over 2.5", "r²SCAN": "over 2.5"}, "emitted_light_eV": {"HSE06": 6.37, "DD-r²SCAN": 7.1, "HISS": 6.95, "r²SCAN": 6.56}, "its_width_at_0_K_eV": {"HSE06": 0.7, "DD-r²SCAN": 0.79, "HISS": 0.79, "r²SCAN": 0.63}, "doubts_on_the_cross_section": "In HSE06 the capture releases over three times its relaxation energy, where one vibration gives far too little, and other routes usually take over. An attractive centre often captures much faster through its hydrogen-like states.", "direct_multiphonon_cross_section_at_300_K_cm²": {"HSE06": "under 1e-24", "DD-r²SCAN": "under 1e-24", "HISS": "under 1e-24", "r²SCAN": "under 1e-24"}, "in_HSE06": {"coupling_eV_per_u½Å": 0.02, "coupling_taken_at": "Y_Al–O_i(+2)", "Sommerfeld_factor_at_300_K": 20.0}}, "hole_capture": {"reaction": "Y_Al–O_i(+1) + h⁺ → Y_Al–O_i(+2)", "centre": "repulsive", "energy_released_eV": {"HSE06": 0.12, "DD-r²SCAN": 1.14, "HISS": 0.59, "r²SCAN": -0.42}, "barrier_rests_on_an_extended_curve_in": "HSE06, DD-r²SCAN and r²SCAN", "barrier_on_the_curves_eV": {"DD-r²SCAN": 0.05}, "Marcus's_barrier_eV": {"HSE06": 0.31, "DD-r²SCAN": 0.06, "HISS": 0.2, "r²SCAN": 0.48}, "absorbed_light_that_frees_the_carrier_eV": {"HSE06": 1.74, "DD-r²SCAN": 3.05, "HISS": 2.5, "r²SCAN": 0.59}, "doubts_on_the_cross_section": "The coupling along the line is very weak, as it is where symmetry forbids it, so other vibrations, or a band just past the edge, may carry the capture.", "direct_multiphonon_cross_section_at_300_K_cm²": {"HSE06": 1.9e-24, "DD-r²SCAN": 2.2e-20, "HISS": 1.3e-22, "r²SCAN": "under 1e-24"}, "its_range_among_the_hybrids_in_decades": 4.1, "in_HSE06": {"coupling_eV_per_u½Å": 0.0027, "coupling_taken_at": "Y_Al–O_i(+2)", "Sommerfeld_factor_at_300_K": 0.0013, "coefficient_at_300_K_cm³_per_s": 1.5e-17, "cross_section_cm²": {"150 K": "under 1e-24", "450 K": 6.6e-23}}}, "agreement_between_methods": {"the_level_lies": {"in the gap's lower half": "HSE06, DD-r²SCAN and HISS", "outside the gap": "r²SCAN"}, "the_lower_barrier_on_the_curves_is": {"the hole's": "HSE06, DD-r²SCAN, HISS and r²SCAN"}, "the_electron's_capture_is": {"inverted": "HSE06, DD-r²SCAN, HISS and r²SCAN"}, "the_hole's_capture_is": {"not inverted": "HSE06, DD-r²SCAN, HISS and r²SCAN"}, "range_of_λ_among_the_hybrids_as_percent_of_its_mean": 19}, "atoms_in_HSE06": {"orbital_that_takes_the_carrier": "By Löwdin's projections at x = 0.5 and one k-point, which can make like atoms differ, it has 48% on O13 (mostly p), 17% on O5 (mostly p) and 9% on O15 (mostly p), and 12% on the half of the atoms that is furthest from the defect.", "bonds_and_near_distances_that_change_most_Å_from_+2_to_+1": ["O13–Al2 2.368 → 2.004", "O13–Al4 1.937 → 1.818", "Al3–O14 1.872 → 1.982", "Al2–O12 1.787 → 1.892", "O11–Y1 2.949 → 3.053", "O5–Y1 2.160 → 2.078"], "columns": "atom | place at x = 0, in Å from the defect's middle | move to x = 1, in Å | moments at x = 0 and 1, in μB | Bader charges likewise", "nearest_atoms": ["O1 | -0.75 -0.62 0.70 | 0.00 -0.06 0.01 | 0.47 0.47 | -0.46 -0.45", "Y1 | 0.75 0.62 -0.70 | 0.07 0.00 0.04 | 0.02 0.00 | 2.23 2.21", "O2 | 0.43 -0.94 1.17 | 0.02 0.01 0.01 | 0.28 0.28 | -0.62 -0.64", "Al1 | -1.90 -0.76 2.08 | -0.01 0.02 -0.01 | 0.01 0.01 | 2.58 2.58", "O3 | 1.84 2.26 -1.14 | 0.01 0.03 0.00 | 0.00 0.00 | -1.63 -1.64", "O4 | 1.66 -1.18 -1.18 | 0.00 -0.02 -0.01 | 0.00 0.00 | -1.65 -1.65", "O5 | -1.34 0.83 -1.18 | 0.15 -0.09 0.02 | 0.16 0.02 | -1.54 -1.63", "O6 | -0.02 1.83 1.12 | 0.00 0.00 0.00 | 0.01 0.01 | -1.66 -1.67", "O7 | -2.67 0.64 1.13 | 0.01 0.01 -0.03 | 0.00 0.01 | -1.71 -1.71", "O8 | 2.26 0.63 1.10 | 0.03 0.01 0.02 | 0.05 0.04 | -1.63 -1.64", "O9 | -2.40 -2.26 1.09 | -0.01 0.00 0.00 | 0.08 0.09 | -1.66 -1.65", "O10 | -0.65 -2.17 -1.14 | 0.01 -0.03 -0.01 | 0.01 0.01 | -1.70 -1.70", "O11 | -0.14 -0.71 -3.18 | 0.00 -0.04 -0.04 | 0.01 0.00 | -1.72 -1.72", "O12 | 0.10 2.06 -3.22 | -0.06 0.01 0.01 | 0.00 0.00 | -1.73 -1.72", "Al2 | -1.56 2.01 -2.58 | -0.12 -0.03 0.13 | 0.01 0.00 | 2.58 2.59", "Al3 | -4.09 0.52 -0.19 | 0.06 0.10 -0.08 | 0.01 0.00 | 2.59 2.59", "O13 | -3.25 2.04 -0.92 | 0.10 0.00 -0.17 | 0.63 0.00 | -1.14 -1.72", "O14 | -4.76 -0.69 1.08 | 0.00 0.03 -0.02 | 0.00 0.00 | -1.72 -1.72", "O15 | -4.77 1.89 1.06 | -0.01 0.00 0.01 | 0.08 0.00 | -1.66 -1.72", "Al4 | -4.05 3.42 -2.02 | 0.02 -0.04 0.06 | 0.01 0.00 | 2.59 2.59"]}, "curves_in_HSE06": {"columns": "x | Q in u½Å | the cell's energy in eV above its own minimum, of Y_Al–O_i(+2) | of Y_Al–O_i(+1). Brackets mark a point that the curve leaves out, as one charge's electrons are changing their state there or before it, and a dash one that wasn't obtained.", "points": ["-1.51 | -3.14 | 2.604 | –", "-1.12 | -2.33 | 1.405 | –", "-0.74 | -1.55 | 0.608 | –", "-0.38 | -0.79 | 0.156 | (1.921)", "0.00 | 0.00 | 0.000 | 1.223", "0.25 | 0.52 | 0.062 | 0.728", "0.50 | 1.04 | 0.229 | 0.336", "0.75 | 1.56 | (0.434) | 0.087", "1.00 | 2.08 | (0.526) | 0.000", "1.32 | 2.75 | (0.696) | 0.159", "1.61 | 3.36 | (1.146) | 0.628", "1.89 | 3.94 | (1.933) | 1.438", "2.16 | 4.49 | – | 2.651"]}, "host_crystal": {"primitive_cell_Å": ["-4.7596 0.0000 0.0000", "2.3798 -4.1219 0.0000", "-2.3798 1.3740 4.3321"], "supercell_matrix": [[-2, -3, -1], [0, 2, -1], [3, 0, -1]], "nearest_image_Å": 12.7, "means_over_directions_in_r²SCAN": {"optical_permittivity": 3.1, "static_permittivity": 10.1, "mean_longitudinal_optical_phonon_meV": 108}, "masses_of_one_band_and_valley_in_HSE06": {"electron": {"density_of_states": 0.38, "harmonic_mean": 0.38}, "hole": {"density_of_states": 2.1, "harmonic_mean": 0.9}}}, "notes_on_the_results": {"notes_with_values_in_HSE06_unless_they_name_another_method": ["This Y_Al–O_i(+2) lies 0.13 eV above the lowest that was found at that charge, and so is metastable. The level between the two charges' lowest states is at 0.25 eV from the valence band's edge.", "In r²SCAN the level lies outside the gap, so one of the two charges would give up its carrier to a band."]}, "run_times": ["HSE06 relaxation and search for lower electronic states in our DFT code, 4 runs (191 atoms): 22 to 45 s each on one H100.", "HSE06 in our DFT code: both charges' relaxations, the points of both curves, and the searches for lower electronic states (191 atoms): 205 s on one H100.", "HSE06 relaxation of the perfect supercell, and band edges in the primitive cell, in our DFT code (190 atoms): 22 s on one H200.", "HSE06 electron–phonon couplings with the band edges in our DFT code (191 atoms): 111 s on one H100.", "DD-r²SCAN in our DFT code: both charges' relaxations, the points of both curves, and the searches for lower electronic states (191 atoms): 316 s on one H100.", "DD-r²SCAN relaxation of the perfect supercell, and band edges in the primitive cell, in our DFT code (190 atoms): 14 s on one H200.", "HISS in our DFT code: both charges' relaxations, the points of both curves, and the searches for lower electronic states (191 atoms): 257 s on one H100.", "HISS relaxation of the perfect supercell, and band edges in the primitive cell, in our DFT code (190 atoms): 28 s on one H200.", "r²SCAN in our DFT code: both charges' relaxations, the points of both curves, and the searches for lower electronic states (191 atoms): 775 s on 32 vCPUs (Intel Xeon 6975P-C).", "r²SCAN relaxation of the perfect supercell, and band edges in the primitive cell, in our DFT code (190 atoms): 12 s on 32 vCPUs (AMD EPYC)."]}